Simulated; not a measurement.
{"formula": "IrAu4Zn5", "space_group": "P4/mmm", "property": "plasma frequency and Fermi velocity", "method": {"name": "r²SCAN", "program": "The DFT code and BoltzTraP2 26.3.1", "known_error": "In our tests on 28 metals, its plasma frequencies missed the measured ones by 13% in the median and were mostly too high, most of all in the magnets Fe and FeSn, at 1.7 and 2.6 times the measured."}, "notes": ["BoltzTraP2 interpolated the bands from 2189 irreducible k-points. The sums over the Fermi surface are at 300 K, without spin–orbit coupling. The plasma frequency is Drude's, unscreened. All electrons are taken to have one mean free path λ, which isn't calculated. Correlations that make electrons heavier are left out."], "structure": {"cell": {"a": 3.052, "c": 16.297}, "sites": [["Ir", "1a", 0, 0, 0], ["Au", "2g", 0, 0, 0.1921], ["Au", "2g", 0, 0, 0.3982], ["Zn", "1d", 0.5, 0.5, 0.5], ["Zn", "2h", 0.5, 0.5, 0.0887], ["Zn", "2h", 0.5, 0.5, 0.2949]], "relaxed_in": "r²SCAN", "starting_structure": "a calculated one from the Alexandria database"}, "values": {"plasma_frequency_eV": 7.06, "rms_fermi_velocity_1e5_m_per_s": 11.0, "resistivity_times_mean_free_path_1e-16_ohm_m2": 11.3, "lowest_plasma_frequency_eV": 6.52, "highest_plasma_frequency_eV": 7.31, "resistivity_times_mean_free_path_along_best_axis_1e-16_ohm_m2": 10.4, "resistivity_times_mean_free_path_along_worst_axis_1e-16_ohm_m2": 13.5}, "ground_state": {"method": "r²SCAN", "program": "dft", "energy_above_hull_meV_per_atom": 12, "magnetic_order": "none"}, "notes_on_the_results": {"notes": ["The plasma frequency is 7.31 eV in the ab plane and 6.52 along c, with a root mean square of 7.06. On their own k-mesh, these sums have 0.24 states per eV and atom at the Fermi level.", "The resistivity times λ is 10.4 × 10⁻¹⁶ Ω m² in the ab plane and 13.5 along c, with a harmonic mean of 11.3."]}, "run_times": {"this_property": ["r²SCAN single point with band energies (10 atoms, 324 k-points, bands at 63 k-points): 18 s on 4 vCPUs (AMD EPYC).", "r²SCAN single point with band energies, 10 runs (10 atoms, 324 k-points): from 10 s (bands at 144 k-points) to 23 s (bands at 891 k-points) on 16 vCPUs (AMD EPYC), summing to 2.8 min.", "BoltzTraP2, band interpolation and Boltzmann transport, 5 runs (10 atoms, 8 bands): from 13 s (63 irreducible k-points) to 49 s (2,189 irreducible k-points) on 4 vCPUs (AMD EPYC), summing to 1.9 min.", "Together these used 54 vCPU-minutes."]}}